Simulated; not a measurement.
{"formula": "CaRh3P2", "space_group": "C2/m", "property": "electric field gradients and quadrupole couplings", "method": {"name": "r²SCAN", "program": "dft", "known_error": "In our tests on 74 crystals, 83 quadrupole couplings of various elements lay typically 10% from the measured ones, and within 25% four times in five, though small ones can be far off."}, "notes": ["The gradients are for atoms at rest. Vzz is the tensor's principal value of largest size. A coupling is the size of eQVzz/h, for the isotope's tabulated quadrupole moment Q (Stone, IAEA, INDC(NDS)-0833, 2021). A site's number counts its element's sites in the structure's order."], "caution": "Some of these results are doubtful; see the notes after them.", "structure": {"cell": {"a": 15.609, "b": 3.857, "c": 9.664, "beta": 107.43}, "sites": [["Ca", "2a", 0, 0, 0], ["Ca", "4i", 0.158, 0, 0.6952], ["Rh", "2d", 0, 0.5, 0.5], ["Rh", "4i", 0.0359, 0, 0.3184], ["Rh", "4i", 0.2191, 0, 0.398], ["Rh", "4i", 0.321, 0, 0.0427], ["Rh", "4i", 0.3713, 0, 0.7909], ["P", "4i", 0.1963, 0, 0.1325], ["P", "4i", 0.3623, 0, 0.5499], ["P", "4i", 0.4594, 0, 0.2201]], "relaxed_in": "r²SCAN", "starting_structure": "a calculated one from the Alexandria database"}, "values": {"sites": {"Ca1": {"Vzz_1e21_V_per_m2": -3.18, "asymmetry": 0.18, "Vzz_axis": "at 45° to its shortest bond (to P)", "isotope": "43Ca", "quadrupole_coupling_size_MHz": 3.14, "highest_NQR_line_MHz": 0.671}, "Ca2": {"Vzz_1e21_V_per_m2": -1.83, "asymmetry": 0.16, "Vzz_axis": "towards a neighbouring Rh", "isotope": "43Ca", "quadrupole_coupling_size_MHz": 1.8, "highest_NQR_line_MHz": 0.386}, "Rh1": {"Vzz_1e21_V_per_m2": 2.67, "asymmetry": 0.84}, "Rh2": {"Vzz_1e21_V_per_m2": -2.62, "asymmetry": 0.31}, "Rh3": {"Vzz_1e21_V_per_m2": -2.01, "asymmetry": 0.18}, "Rh4": {"Vzz_1e21_V_per_m2": -4.74, "asymmetry": 0.59}, "Rh5": {"Vzz_1e21_V_per_m2": -4.16, "asymmetry": 0.52}, "P1": {"Vzz_1e21_V_per_m2": -2.47, "asymmetry": 0.91}, "P2": {"Vzz_1e21_V_per_m2": 2.92, "asymmetry": 0.56}, "P3": {"Vzz_1e21_V_per_m2": 3.18, "asymmetry": 0.52}}}, "ground_state": {"method": "r²SCAN", "program": "dft", "energy_above_hull_meV_per_atom": 42, "magnetic_order": "none"}, "notes_on_the_results": {"notes": ["At Rh1, Rh2, Rh3, Rh4, Rh5, P1, P2 and P3, a coarser mesh of k-points may change the gradient by up to a quarter, or by 0.04 × 10²¹ V/m² where it is small.", "Where the asymmetry is near 1, Vzz's sign and axis say little."]}, "run_times": {"this_property": ["r²SCAN single point with electric field gradients, 2 runs (18 atoms): 35 s (375 k-points) and 40 s (768 k-points) on 16 vCPUs."]}}